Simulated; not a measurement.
{"formula": "Ca5Ge3", "space_group": "I4/mcm", "property": "surface energy and work function", "of": {"face": "(0 0 1)", "terminations": ["Ge, with 2 Ca at 1.64 Å beneath it as cut", "2 Ca, with CaGe2 at 2.06 Å beneath it as cut"]}, "method": {"name": "r²SCAN on a slab", "program": "dft", "known_error": "In our r²SCAN tests, work functions were 0.2 eV too low on average and up to 0.7 (37 faces of 16 crystals), and five elements' mean surface energies within 21% of measurement; compounds' are untested."}, "notes": ["The surface stress is rough: in our test on one face of a metal, it went from 0.8 to 1.9 N/m with the mesh and the thickness.", "The cut breaks 16.9 Ca–Ge (3.27 to 3.70 Å) and 6.8 Ca–Ca (3.63 Å) bonds per nm², for the two new faces together.", "The slab's two sides differ, so its energy and stress are their means, and any pair of numbers is in the order of the terminations.", "The slab is bare and stoichiometric. A learned potential (PET-OMat) chose its cut and starting positions, from which r²SCAN relaxed it, with its middle held. A reconstruction may have been missed, and no other thickness was tried."], "caution": "The crystal's structure or ground state is in some doubt; see the notes after the results.", "values": {"mean_surface_energy_J_per_m2": 1.02, "work_function_eV": [4.43, 3.11], "mean_tensile_surface_stress_averaged_over_directions_N_per_m": -0.6, "outer_atoms_move_out_from_slab_middle_A": [{"Ge": -0.69}, {"Ca": 0.04}]}, "structure": {"cell": {"a": 7.694, "c": 14.803}, "sites": [["Ca", "4c", 0, 0, 0], ["Ca", "16l", 0.1794, 0.6794, 0.139], ["Ge", "4a", 0, 0, 0.25], ["Ge", "8h", 0.3825, 0.8825, 0]], "relaxed_in": "r²SCAN", "starting_structure": "a measured one from the Crystallography Open Database", "slab": {"atoms": 32, "thickness_A": 14.8, "surface_cell": {"a": 7.69, "b": 7.69, "gamma": 90.0}}}, "ground_state": {"method": "r²SCAN", "program": "dft", "energy_above_hull_meV_per_atom": 1, "magnetic_order": "none"}, "notes_on_the_results": {"notes": ["Another cut of this face gives 0.89 J/m².", "The remaining notes are on the crystal's structure and ground state.", "The ground state's bands, in r²SCAN, touch or overlap only slightly, and that functional can close a real gap."]}, "run_times": {"this_property": ["The learned potential PET-OMat, first guess at the structure, which DFT may not use (16 atoms): 9 s on 4 vCPUs (AMD EPYC).", "The learned potential PET-OMat, screening and relaxations of candidate slabs, 3 runs (at most 112 atoms): from 62 s (1 face) to 4.0 min (14 faces) on 16 vCPUs, summing to 6.2 min.", "r²SCAN relaxation in a fixed cell, 5 runs (cell with vacuum): from 28 s (32 atoms, 25 k-points, 4 steps) to 3.8 min (48 atoms, 16 k-points, 5 steps) on 16 vCPUs (AMD EPYC), summing to 11 min.", "r²SCAN relaxation in a fixed cell (32 atoms, 25 k-points, cell with vacuum, 5 steps): 2.8 min on 4 vCPUs (Intel Xeon Platinum 8259CL).", "r²SCAN single point, 5 runs: from 1.7 min (32 atoms, 64 k-points, cell with vacuum) to 17 min (48 atoms, 30 k-points, cell with vacuum) on 4 vCPUs, summing to 34 min.", "r²SCAN single point, 5 runs: from 36 s (32 atoms, 64 k-points, cell with vacuum) to 2.6 min (32 atoms, 240 k-points) on 16 vCPUs (AMD EPYC), summing to 7.7 min.", "Together these used 9.0 vCPU-hours.", "These runs were for 6 cuts of its faces together."]}}